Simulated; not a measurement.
{"formula": "AgBiSe2", "space_group": "R-3m", "property": "refractive index and optical absorption", "method": {"name": "r²SCAN with spin–orbit coupling, by independent particles, with the shift that would give HSE06's gap without the coupling, and without excitons, local fields or phonons", "program": "dft", "known_error": "In our tests it missed 15 measured gaps of compounds of Tl, Pb or Bi by 0.4 eV on average, mostly too low, and eight refractive indices were 4% too high."}, "notes": ["Each transition is smeared by 0.1 eV, which limits how well an onset is placed.", "The remaining notes are on the crystal's structure and ground state.", "A crystal with this formula and space group has been made, but this one began from another, predicted structure, and needn't have the same arrangement of atoms.", "r²SCAN+rVV10 puts Cu's and Ag's filled d levels too high, so such a compound's gap is typically 0.6 to 1.1 eV too narrow, and can close.", "With spin–orbit coupling a gap in r²SCAN+rVV10 is usually too narrow, so it needn't be nearer the real one than the gap without."], "caution": "The crystal's structure or ground state is in some doubt; see the notes after the results.", "structure": {"cell": {"a": 4.247, "c": 24.24}, "sites": [["Ag", "3a", 0, 0, 0], ["Bi", "3b", 0, 0, 0.5], ["Se", "6c", 0, 0, 0.1009]], "relaxed_in": "r²SCAN+rVV10", "starting_structure": "a calculated one from the Alexandria database"}, "values": {"refractive_index_at_long_wavelengths": 3.25, "electronic_permittivity": 10.5, "refractive_index_at_589_nm": 4.37, "refractive_index_at_589_nm_by_polarisation": {"across c": 4.62, "along c": 3.92}, "birefringence_at_long_wavelengths": 0.057, "birefringence_at_589_nm": 0.699, "abbe_number": null, "onset_of_direct_absorption_at_1_per_μm_eV": 1.7, "onset_above_band_gap_eV": 0.57, "onset_of_direct_absorption_at_10_per_μm_eV": 1.94, "direct_absorption_at_589_nm_per_μm": 29, "efficiency_of_an_ideal_solar_cell_0.5_μm_thick_by_direct_absorption_percent": 16.9}, "ground_state": {"method": "r²SCAN+rVV10", "program": "dft", "energy_above_hull_meV_per_atom": 150, "magnetic_order": "none"}, "notes_on_the_results": {"notes": ["Every transition is moved up by 0.35 eV, which without the coupling would make the least direct gap 2.19 eV, as in HSE06. The coupling narrows r²SCAN's least direct gap by 0.53 eV, to 1.31 eV, which the shift makes 1.66 eV. It narrows r²SCAN's band gap by 0.55 eV, and the same change turns the 1.67 eV in HSE06 into 1.13 eV.", "Some polarisation reaches 1 per μm at 1.67 eV, and at 1.88 eV all of them do, a spread of 0.20 eV. By axis, it is first reached at 1.67 eV across c and 1.88 eV along c.", "Up to 9 eV, the mean ε₂, smoothed by 0.1 eV, has peaks of 15 at 2.8 eV, 15 at 3.7 eV and 11 at 4.8 eV.", "Light of 589 nm lies above the direct gap, so the index there is the real part of a complex one, which we haven't tested and which can change fast with the wavelength. The mean index doesn't rise from 656 nm to 486, where it is 4.48 and 4.02, so it has no Abbe number.", "Sunlight (AM1.5G) offers 43.5 mA/cm² above the band gap of 1.13 eV, of which a film 500 nm thick on a mirror, with no reflection at its front, absorbs 22.4 by direct transitions. With only the radiative loss of a perfect absorber with that gap, a film's efficiency would be 16.9%. With so indirect a gap a real film also absorbs with a phonon's help, as silicon does, and could be far more efficient.", "Without the coupling, by the same functional and shift, absorption would reach 1 per μm at 2.19 eV, which is 0.52 eV above its band gap of 1.67 eV; the spread between polarisations would be 0.28 eV; the index at 589 nm would be 3.81; a film's efficiency would be 13.3%.", "The remaining notes are on the crystal's structure and ground state.", "The crystal lies 150 meV per atom above another structure of this formula, one from the Materials Project in space group R-3m too but with its atoms arranged differently."]}, "run_times": {"this_property": ["r²SCAN single point, 2 runs (4 atoms): 5 s (81 k-points) and 9 s (392 k-points) on 4 vCPUs (Intel Xeon).", "r²SCAN single point with band energies, 3 runs (4 atoms, 81 k-points): from 6 s (bands at 22 k-points) to 8 s (bands at 35 k-points) on 4 vCPUs (Intel Xeon), summing to 22 s.", "HSE06 single point with band energies, 2 runs (4 atoms, 196 k-points): 21 s (bands at 1 k-point) and 26 s (bands at 5 k-points) on 16 vCPUs (Intel Xeon).", "r²SCAN+SOC single point with band energies (4 atoms, 81 k-points, with a search for the band edges over many further k-points): 9 s on 16 vCPUs (Intel Xeon).", "r²SCAN+SOC single point with independent-particle optics (4 atoms, 256 k-points, 16,384-point k-mesh for the optics, 112 bands): 6.5 min on 16 vCPUs (Intel Xeon).", "r²SCAN single point with independent-particle optics (4 atoms, 256 k-points, 16,384-point k-mesh for the optics, 56 bands): 64 s on 16 vCPUs (Intel Xeon).", "r²SCAN single point with independent-particle optics (4 atoms, 196 k-points, 56 bands, k·p interpolation between the k-points): 31 s on 4 vCPUs (Intel Xeon).", "Together these used 2.3 vCPU-hours."]}}